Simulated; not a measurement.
{"formula": "Ta6Cr5Fe", "space_group": "Immm", "property": "plasma frequency and Fermi velocity", "method": {"name": "r²SCAN", "program": "The DFT code and BoltzTraP2 26.3.1", "known_error": "In our tests on 28 metals, its plasma frequencies missed the measured ones by 13% in the median and were mostly too high, most of all in the magnets Fe and FeSn, at 1.7 and 2.6 times the measured."}, "notes": ["BoltzTraP2 interpolated the bands from 4063 irreducible k-points. The sums over the Fermi surface are at 300 K, without spin–orbit coupling. The plasma frequency is Drude's, unscreened. All electrons are taken to have one mean free path λ, which isn't calculated. Correlations that make electrons heavier are left out.", "These are the figures of the magnetic order that is given, and can change much with that order.", "The remaining notes are on the crystal's structure and ground state.", "r²SCAN puts the magnetic metals Cr, Fe and Co too low in energy beside many of their compounds, so one that has been made can seem unstable, most of all where that element is among its competing phases.", "r²SCAN can give a metal moments that are too large, or that the real one lacks, and can choose the wrong order."], "structure": {"cell": {"a": 4.373, "b": 6.173, "c": 13.038}, "sites": [["Ta", "4g", 0, 0.2512, 0], ["Ta", "8l", 0, 0.2496, 0.3336], ["Cr", "2b", 0, 0.5, 0.5], ["Cr", "4i", 0, 0, 0.1657], ["Cr", "4j", 0.5, 0, 0.3328], ["Fe", "2c", 0.5, 0.5, 0]], "relaxed_in": "r²SCAN", "starting_structure": "a guess, made by putting other elements into a known structure and scaling its cell"}, "values": {"plasma_frequency_eV": 5.06, "rms_fermi_velocity_1e5_m_per_s": 4.78, "resistivity_times_mean_free_path_1e-16_ohm_m2": 10.2, "lowest_plasma_frequency_eV": 4.8, "highest_plasma_frequency_eV": 5.46, "resistivity_times_mean_free_path_along_best_axis_1e-16_ohm_m2": 8.76, "resistivity_times_mean_free_path_along_worst_axis_1e-16_ohm_m2": 11.1, "spin_polarisation_of_current_percent": -14}, "ground_state": {"method": "r²SCAN", "program": "dft", "energy_above_hull_meV_per_atom": 72, "magnetic_order": "ferrimagnetic"}, "notes_on_the_results": {"notes": ["The plasma frequency is 5.46 eV along b, 4.91 along a and 4.80 along c, with a root mean square of 5.06.", "The resistivity times λ is 8.76 × 10⁻¹⁶ Ω m² along b, 11.0 along c and 11.1 along a, with a harmonic mean of 10.2.", "The mean plasma frequency is 3.32 eV for the majority spin and 3.83 eV for the minority spin, which add in squares. In these sums the two spins have 0.12 and 0.51 states per eV and atom, with root-mean-square velocities of 7.16 and 4.02 × 10⁵ m/s. With one relaxation time, the current's spin polarisation is 14%, in favour of the minority spin."]}, "run_times": {"this_property": ["r²SCAN single point with band energies, 18 runs (12 atoms, 480 k-points, spin-polarised): from 17 s (bands at 77 k-points) to 69 s (bands at 444 k-points) on 16 vCPUs (AMD EPYC), summing to 14 min.", "BoltzTraP2, band interpolation and Boltzmann transport, 4 runs (12 atoms): from 8 s (20 bands, 77 irreducible k-points) to 20 s (22 bands, 1,331 irreducible k-points) on 4 vCPUs (AMD EPYC), summing to 49 s.", "BoltzTraP2, band interpolation and Boltzmann transport (12 atoms, 22 bands, 4,063 irreducible k-points): 65 s on 32 vCPUs (AMD EPYC).", "Together these used 4.3 vCPU-hours."]}}